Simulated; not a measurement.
{"formula": "CsH2PO4", "space_group": "P2_1/m", "property": "the thermal expansion, the Grüneisen parameter, and the volume and bulk modulus when warm", "method": {"name": "quasi-harmonic phonons, starting from the crystal as relaxed in r²SCAN", "program": "The DFT code; the learned potential PET-OMAD; the learned potential PET-MAD; the learned potential PET-OMat", "settings": {"functional": "r2SCAN", "axes": true}, "run_in": "r²SCAN", "in_general": "Phonons at a few wavevectors are calculated with the crystal pulled and pushed, after relaxing it in the chosen functional. Grüneisen's relation gives the expansion, at the volume of 0 K. Further anharmonicity and magnetic disorder are left out. For 50 simple crystals at 300 K, PBEsol and r²SCAN were typically 5–10% off measurement, and one time in ten a quarter off (Adachi, 2009; Corruccini and Gniewek, 1961; others). The DFT code gives the forces and stresses. Our own scripts take the compliance and the phonons by finite differences, and sum over the modes. Learned potentials, on structures that they relaxed, usually guide the choice of wavevectors and swelling.", "caveats": ["In the real crystal, the H of each of the shortest hydrogen bonds lies in one of two places at random. Here it lies midway between them."]}, "structure": {"cell": {"a": 4.916, "b": 6.296, "c": 7.907, "beta": 108.39}, "sites": [["Cs", "2e", 0.4717, 0.25, 0.7341], ["H", "2a", 0, 0, 0], ["H", "2e", 0.676, 0.25, 0.3502], ["P", "2e", 0.028, 0.25, 0.2325], ["O", "2e", 0.3477, 0.25, 0.3191], ["O", "2e", 0.8908, 0.25, 0.3885], ["O", "4f", 0.0851, 0.5486, 0.8792]], "relaxed_in": "r²SCAN", "starting_structure": "a calculated one from the Materials Project"}, "values": {"mean_linear_thermal_expansion_at_300_K_by_r²SCAN_in_10⁻⁶/K": null, "mean_linear_thermal_expansion_from_300_to_1000_K_by_r²SCAN_in_10⁻⁶/K": null, "mean_Grüneisen_parameter_at_300_K_by_r²SCAN": null, "thermal_pressure_coefficient_at_300_K_by_r²SCAN_in_MPa/K": null, "Reuss_bulk_modulus_at_300_K_by_r²SCAN_in_GPa": null, "heat_capacity_at_constant_pressure_at_300_K_by_r²SCAN_in_J/(K·mol_of_atoms)": null, "volume_at_300_K_with_vibrations_by_r²SCAN_in_Å³_per_atom": null, "mean_linear_thermal_expansion_at_300_K_in_the_full_quasi-harmonic_approximation_by_r²SCAN_in_10⁻⁶/K": null, "share_of_the_positive_part_of_the_expansion_at_300_K_that_modes_with_a_negative_Grüneisen_parameter_cancel_by_r²SCAN_in_%": null, "thermal_expansion_along_a_at_300_K_by_r²SCAN_in_10⁻⁶/K": null, "thermal_expansion_along_b_at_300_K_by_r²SCAN_in_10⁻⁶/K": null, "thermal_expansion_along_c_at_300_K_by_r²SCAN_in_10⁻⁶/K": null, "lowest_thermal_expansion_in_any_direction_at_300_K_by_r²SCAN_in_10⁻⁶/K": null, "highest_thermal_expansion_in_any_direction_at_300_K_by_r²SCAN_in_10⁻⁶/K": null}, "notes_on_the_results": {"notes": ["Thermal expansion, quasi-harmonic to first order, in the DFT code with r²SCAN. There is no quasi-harmonic expansion, since in the learned potentials PET-OMAD, PET-MAD and PET-OMat, which relax the structure in place of DFT, the crystal has imaginary modes of 370i, 678i and 590i cm⁻¹ at rest or under a slight strain, and in DFT too a frozen phonon at q = (0, 0, 0) that moves H the furthest lowers its energy, by 1.2 meV per atom with nothing relaxed. Here q is in the reciprocal axes of the conventional cell."]}, "run_times": {"this_calculation": ["The learned potential PET-OMAD, relaxation, and quasi-harmonic phonons in supercells (16-atom unit cell): 82 s on 16 vCPUs (Intel Xeon).", "The learned potential PET-MAD, relaxation, and quasi-harmonic phonons in supercells (16-atom unit cell): 78 s on 16 vCPUs (Intel Xeon).", "The learned potential PET-OMat, relaxation, and quasi-harmonic phonons in supercells (16-atom unit cell): 1.7 min on 16 vCPUs (AMD EPYC).", "The learned potential PET-MAD, search for soft phonons and shears in small supercells, with nothing relaxed (16-atom unit cell, 8 irreducible q-points): 59 s on 4 vCPUs (Intel Xeon).", "The learned potential PET-OMat, search for soft phonons and shears in small supercells, with nothing relaxed (16-atom unit cell, 8 irreducible q-points): 47 s on 4 vCPUs (Intel Xeon).", "r²SCAN single point, 10 runs: from 6 s (16 atoms, 162 k-points) to 18 s (32 atoms, 84 k-points) on 16 vCPUs, summing to 99 s.", "Together these used 1.7 vCPU-hours."]}}